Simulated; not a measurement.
{"formula": "RbTiF5", "space_group": "Imma", "property": "elastic stiffness", "method": {"name": "r²SCAN, from the stresses under small strains with the atoms relaxed, at 0 K", "program": "dft", "known_error": "In our tests of r²SCAN on semiconductors and insulators without moments, the bulk modulus was typically 6% from the measured one (167 crystals), and the shear modulus 4%, mostly too high (57)."}, "notes": ["The remaining notes are on the crystal's structure and ground state.", "The gap of a halide in r²SCAN is typically 25 to 35% too narrow, by our tests."], "caution": "Some of these results are doubtful; see the notes after them.", "structure": {"cell": {"a": 7.729, "b": 7.989, "c": 7.901}, "sites": [["Rb", "4e", 0, 0.25, 0.7275], ["Ti", "4c", 0.25, 0.25, 0.25], ["F", "4e", 0, 0.25, 0.2932], ["F", "8g", 0.25, 0.0199, 0.25], ["F", "8i", 0.2144, 0.25, 0.0204]], "relaxed_in": "r²SCAN", "starting_structure": "a calculated one from the Alexandria database"}, "values": {"bulk_modulus_GPa": null, "shear_modulus_GPa": null, "young_modulus_GPa": null, "poisson_ratio": null, "elastically_stable": null, "elastic_constants_GPa": null, "density_g_per_cm3": 3.11}, "ground_state": {"method": "r²SCAN", "program": "dft", "energy_above_hull_meV_per_atom": 29, "magnetic_order": "none"}, "notes_on_the_results": {"notes": ["A strain of about 1% moves atoms by up to 0.25 Å, too far for the stresses to be taken as linear in it, so there are no reliable elastic constants. The crystal is very soft along that motion, or unstable. Atoms of the site F1, counting that element's sites in the structure's order, move furthest, one of them roughly along b, under the strain ε₁ = −1%, ε₄ = −1.5% (x along a and y in the plane of a and b).", "A linear fit to the stresses all the same gives, in GPa, C₁₁ = 58.0, C₁₂ = 2.4, C₁₃ = −2.8, C₂₂ = 43.2, C₂₃ = 10.7, C₃₃ = 36.5, C₄₄ = 11.7, C₅₅ = 16.1, C₆₆ = 15.8 (atoms relaxed under strains of about 1%, x along a and y in the plane of a and b). Hill's mean of those gives a bulk modulus of 17.5 GPa and a shear modulus of 16.5 GPa. These numbers may be far off, and don't count as results.", "The remaining notes are on the crystal's structure and ground state.", "The crystal lies 29 meV per atom above another structure of this formula, one built by analogy with a form of RbCrF₅, in space group Pmc2_1."]}, "run_times": {"this_property": ["r²SCAN relaxation in a fixed cell for the elastic constants, 6 runs (14 atoms, 72 k-points): from 10 s (4 steps) to 16 s (9 steps) on 16 vCPUs (Intel Xeon), summing to 81 s."]}}